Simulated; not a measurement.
{"formula": "YZrPd2", "space_group": "Amm2", "property": "relaxed structure and formation energy", "method": {"name": "r²SCAN", "program": "dft", "known_error": "On alloys and other crystals with few anions or none in our tests, it missed measured formation enthalpies by 0.05 eV per atom and volumes by 1.5% on average. Its competing phases and elements may have used any of our builds. Put on one zero, their energies agreed within 0.13 meV per atom in nine of ten, but about one magnetic run in fifty ended in another state."}, "notes": ["A learned potential took the relaxation's first steps, and DFT finished it. No distortion of lower symmetry was looked for, except any that an order of spins or orbitals brings, so the crystal may be unstable against one.", "The hull is built from a list of measured and predicted phases of these elements, in the same method. Most of those were relaxed by a learned potential and then loosely by DFT, which in a few left the potential's cell as it was.", "In our tests the cohesive energies of 22 transition metals missed by 0.4 eV per atom on average, and a compound carries its elements' errors in proportion.", "The states at the Fermi level are averaged over about 0.1 eV.", "A label such as Pd1 counts that element's sites, in the structure's order.", "The formation energy is relative to hcp Y (ferromagnetic in r²SCAN, unlike the real metal; the moments lower that metal by about 40 meV per Y atom), ω-Zr (lower in r²SCAN than its usual form) and fcc Pd (ferromagnetic in r²SCAN, unlike the real metal; the moments lower that metal by about 10 meV per Pd atom).", "Our list of phases has no other structure of this formula, so none was compared."], "structure": {"cell": {"a": 4.517, "b": 3.513, "c": 10.326}, "sites": [["Y", "2a", 0, 0, 0], ["Zr", "2b", 0.5, 0, 0.2784], ["Pd", "2a", 0, 0, 0.731], ["Pd", "2b", 0.5, 0, 0.5562]], "relaxed_in": "r²SCAN", "before_relaxation": {"source": "a calculated one from the Open Quantum Materials Database", "space_group": "Amm2", "cell": {"a": 4.531, "b": 3.517, "c": 10.377}, "sites": [["Y", "2a", 0, 0, 0], ["Zr", "2b", 0.5, 0, 0.2796], ["Pd", "2a", 0, 0, 0.7309], ["Pd", "2b", 0.5, 0, 0.5568]]}}, "values": {"formation_energy_eV_per_atom": -0.76, "energy_above_hull_meV_per_atom": 40, "cohesive_energy_eV_per_atom": 5.26, "band_gap_eV": 0.0, "states_at_fermi_level_per_eV_per_atom": 0.65, "unenhanced_sommerfeld_coefficient_mJ_per_K2_per_mol_of_atoms": 1.54, "density_g_per_cm3": 7.97, "volume_Å3_per_atom": 20.48, "magnetic_order": "none", "dimensions_of_bonding": 3, "is_polar": true, "nearest_neighbours_Å": {"Y–Pd": 2.78, "Zr–Pd": 2.87}, "neighbours": {"Y": "7 Pd (1 at 2.78, 4 at 2.92 and 2 at 2.96 Å), 2 Y at 3.51 Å and 6 Zr at 3.66 Å", "Zr": "7 Pd (1 at 2.87, 2 at 2.89 and 4 at 2.90 Å), 2 Zr at 3.51 Å and 6 Y at 3.66 Å", "Pd1": "3 Y (1 at 2.78 and 2 at 2.96 Å), 2 Pd at 2.89 Å and 4 Zr at 2.90 Å", "Pd2": "3 Zr (1 at 2.87 and 2 at 2.89 Å), 2 Pd at 2.89 Å and 4 Y at 2.92 Å"}, "lowest_mixture_of_other_formulas": [{"formula": "YPd", "space_group": "Cmcm", "share_of_atoms": 0.5, "formation_energy_eV_per_atom": -0.921, "structure_is_from": "the Materials Project"}, {"formula": "ZrPd", "space_group": "Cmcm", "share_of_atoms": 0.5, "formation_energy_eV_per_atom": -0.68, "structure_is_from": "the Materials Project"}], "energy_above_that_mixture_meV_per_atom": 40}, "notes_on_the_results": {"notes": ["No lower state came from starting with parallel or opposed spins."]}, "run_times": {"relaxation_and_ground_state": ["The learned potential PET-MAD, first guess at the structure, which DFT may not use (4 atoms): 10 s on 4 vCPUs (AMD EPYC).", "r²SCAN single point, 11 runs: from 8 s (4 atoms, 120 k-points, spin-polarised) to 32 s (8 atoms, 192 k-points, spin-polarised, light settings) on 4 vCPUs (AMD EPYC), summing to 3.1 min.", "r²SCAN relaxation (4 atoms, 432 k-points, 6 steps): 20 s on 4 vCPUs (AMD EPYC).", "r²SCAN relaxation (4 atoms, 2,700 k-points, 5 steps): 23 s on 16 vCPUs (AMD EPYC).", "r²SCAN single point with band energies (4 atoms, 540 k-points, bands at 446 k-points): 23 s on 4 vCPUs (AMD EPYC).", "Together these used 22 vCPU-minutes."]}}